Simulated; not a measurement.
{"formula": "Ca2Ir2GaAl3", "space_group": "Cm", "property": "plasma frequency and Fermi velocity", "method": {"name": "r²SCAN", "program": "The DFT code and BoltzTraP2 26.3.1", "known_error": "In our tests on 28 metals, its plasma frequencies missed the measured ones by 13% in the median and were mostly too high, most of all in the magnets Fe and FeSn, at 1.7 and 2.6 times the measured."}, "notes": ["BoltzTraP2 interpolated the bands from 2620 irreducible k-points. The sums over the Fermi surface are at 300 K, without spin–orbit coupling. The plasma frequency is Drude's, unscreened. All electrons are taken to have one mean free path λ, which isn't calculated. Correlations that make electrons heavier are left out."], "values": {"plasma_frequency_eV": 4.49, "rms_fermi_velocity_1e5_m_per_s": 5.95, "resistivity_times_mean_free_path_1e-16_ohm_m2": 15.5, "lowest_plasma_frequency_eV": 2.26, "highest_plasma_frequency_eV": 5.29, "resistivity_times_mean_free_path_along_best_axis_1e-16_ohm_m2": 11.4, "resistivity_times_mean_free_path_along_worst_axis_1e-16_ohm_m2": 46.7}, "structure": {"cell": {"a": 10.643, "b": 4.166, "c": 7.192, "beta": 90.21}, "sites": [["Ca", "2a", 0, 0, 0], ["Ca", "2a", 0.1137, 0, 0.5057], ["Ir", "2a", 0.2718, 0, 1.0014], ["Ir", "2a", 0.8394, 0, 0.5004], ["Ga", "2a", 0.3927, 0, 0.6959], ["Al", "2a", 0.3808, 0, 0.3131], ["Al", "2a", 0.729, 0, 0.1923], ["Al", "2a", 0.7298, 0, 0.8107]], "relaxed_in": "r²SCAN", "starting_structure": "a calculated one from the Open Quantum Materials Database"}, "ground_state": {"method": "r²SCAN", "program": "dft", "energy_above_hull_meV_per_atom": 48, "magnetic_order": "none"}, "notes_on_the_results": {"notes": ["The plasma frequency is 5.29 eV along b, 5.24 along c and 2.26 along a, with a root mean square of 4.49. On their own k-mesh, these sums have 0.43 states per eV and atom at the Fermi level.", "The resistivity times λ is 11.4 × 10⁻¹⁶ Ω m² along b, 11.9 along c and 46.7 along a, with a harmonic mean of 15.5."]}, "run_times": {"this_property": ["r²SCAN single point with band energies, 8 runs (8 atoms, 288 k-points): from 13 s (bands at 320 k-points) to 27 s (bands at 1,009 k-points) on 16 vCPUs (AMD EPYC), summing to 2.5 min.", "BoltzTraP2, band interpolation and Boltzmann transport, 4 runs (8 atoms, 5 bands): from 4 s (148 irreducible k-points) to 35 s (2,620 irreducible k-points) on 4 vCPUs (AMD EPYC), summing to 52 s.", "Together these used 43 vCPU-minutes."]}}